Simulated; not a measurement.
{"step": "Mo(NH)I2* → Mo(HI)NI*", "face": "β-Mo₂N(001)", "about": "Part of a network of reactions for the thermal atomic layer deposition of Mo2N on itself. The slab was cut from the crystal at rev-vdW-DF2's lattice (a = 4.244, c = 7.987 Å), and is 10.3 Å thick, with its lowest 67% of atoms held and Mo and N outermost. In rev-vdW-DF2 it had the lowest surface energy of 12 endings with the film's own formula, of 8 low-index faces that aren't polar, each in its smallest cell. In rev-vdW-DF2's tests of this slab with Cl, CO and an adatom, a finer k-mesh than the energies' moved an energy of adsorption by up to 0.03 eV (1.3%), a wider cell (where the site was the same) by 0.01 eV (0.4%), and more held layers by 0.01 eV (0.6%), where the percentages are of those energies' mean size. In rev-vdW-DF2 3.5% of the bulk crystal's phonon modes are imaginary, down to 125i cm⁻¹, so it may distort, though this slab didn't. By that functional's static energies this ending would take up more N wherever the film is stable, so a lone fragment here binds to a face that would probably be partly covered. Vibrations are taken on a rigid slab, so by the reduced mass the stretch of a bond to one of its N, other than H's, can be a quarter or more too low. The film is taken to be this form of the crystal, though it may grow in another, or be amorphous.", "method": "Plane-wave PAW DFT in our DFT code. rev-vdW-DF2 made the structures and vibrations, from starts that learned potentials proposed, and r²SCAN+rVV10, optB88-vdW and RPBE are single points on those structures. optB88-vdW is close kin to rev-vdW-DF2, so their agreement shows little, and RPBE has no dispersion, so it binds large fragments too weakly. A star marks what is adsorbed. Each fragment is alone in its cell on a clean face, where a film that grows is crowded and rough. Energies are electronic, with no zero-point energy unless they say so. The slab is Mo72N36, with its lowest 72 atoms held, in a cell of 1.08 nm² by 27.5 Å, with a dipole correction. Its k-mesh is 2×2 shifted for structures and 3×3 shifted for energies, which are extrapolated from a Gaussian smearing of 0.2 eV. Each energy had a search for lower electronic states. rev-vdW-DF2's also tested for a magnet, and the other methods have spin only where it found one. Wavenumbers are with the slab held still, so by the reduced mass the stretch of a bond to one of its atoms is too low, by up to about half where that atom is much the lighter. Reactants and products are each at their lowest found, and apart, from runs that aren't among those timed here. Atoms count as bonded within 1.22 times the sum of their covalent radii plus 0.1 Å, and hollows of different stacking aren't told apart.", "search": "The learned potential PET-MAD began 36 scans and 80 guesses with the bonds half made, and refined the lowest. DFT tried 1 of the lowest paths, and a lower one may exist. Moves between sites and conformers are taken to be faster than the step. One calculator jumped between all these structures, which is the likely cause of any warning on its trajectory's energy.", "known_errors": ["Against 15 barriers of small molecules on Ru, Rh, Ir and NiAl, derived from measurements (three are those of functionals that match molecular beams, one of them RPBE), the mean absolute error was 0.41 eV (46% of the mean size) in rev-vdW-DF2, 0.50 (55%) in r²SCAN+rVV10, 0.35 (39%) in optB88-vdW and 0.16 (18%) in RPBE. On average rev-vdW-DF2 put the 7 from the gas 0.56 eV (77%) too low, the 5 splittings on the surface 0.29 eV (31%) too low and the 3 recombinations 0.28 eV (22%) too high. In rev-vdW-DF2, 29 differences between them of over 0.2 eV (0.87 on average) were 58% off, and 86% had the right sign. So rev-vdW-DF2 missed our pass mark (0.2 eV and 25%, with differences under 50% off and 85% right in sign). RPBE met it. Trends between faces are barely tested. No measured case had a halogen, a precursor or a large ligand, or was on Mo or a silicide.", "In all 26 whole reactions that were checked against tabulated enthalpies (of metal halides, carbonyls and RuO₄), all four methods put the way from the gaseous precursor to the film too far uphill, by a mean 1.6 to 1.9 eV a molecule (47% to 57% of the mean size). Their spread doesn't show this error, and how it's shared among the steps is unknown.", "A random 162 steps were searched again on PET-MAD alone, about three times as hard and from another seed. In rev-vdW-DF2 its top was over 0.1 eV lower (about 14% of a typical barrier) in 24, and that much higher in 11. Only 10 of the lower ones were converged saddles that lead to the products, and those were at most 0.5 eV lower.", "As a test of the program alone, VASP made r²SCAN+rVV10 single points on the same structures for 1099 steps of smaller fragments without spin. Its barriers differed from our DFT code's by a mean 0.004 eV (0.6% of their mean size), and by at most 0.03."], "outcome": "On the lowest proposed path DFT couldn't converge this step's saddle, so the barrier is only an estimate, which may be too high or too low. The top is no stationary point: DFT relaxed it with its reacting coordinates held where PET-MAD's path was highest, and with springs on any other bond within the adsorbate that was about to part. ", "reaction_energy_eV": {"rev-vdW-DF2": 2.4, "r²SCAN+rVV10": 2.68, "optB88-vdW": 2.43, "RPBE": 2.34, "range": "0.34 eV, 14% of their mean size (0.28 eV without RPBE)", "signs": "agree"}, "in_rev-vdW-DF2": {"apart": {"Mo(NH)I2*": "Mo to 3 Mo; I to 2 Mo (×2); N to 1 Mo", "Mo(HI)NI*": "Mo to 2 Mo and 1 N; I to 1 Mo; N to 2 Mo"}, "at_the_top": {"bonds_to_the_slab_Å": {"Mo1–N(s)": [2.19], "Mo1–Mo(s)": [2.26, 2.58], "I2–Mo(s)": [3.24], "I3–Mo(s)": [2.91], "N4–Mo(s)": [2.0, 2.04]}, "own_bonds_Å": {"Mo1–I2": 2.93, "Mo1–I3": 2.89, "Mo1–N4": 2.02, "I2–H5": 1.61}, "bader_charge_e": -0.77, "bader_charges_e": {"Mo1": 0.82, "I2": 0.13, "I3": -0.51, "N4": -1.19, "H5": -0.03}, "work_function_eV": {"clean": 4.15, "with_it": 3.94}, "d_band_centre_of_the_bonded_atoms_when_clean_eV": -0.31, "largest_move_of_a_slab_atom_Å": 0.26, "wavenumbers_cm-1": "264i 103i 30 35 62 67 93 110 164 193 247 276 533 563 2229", "structure_Å": "Mo1 0.00 0.00 1.50; I2 -1.30 2.24 2.86; I3 -1.19 -2.35 2.68; N4 1.24 1.55 1.16; H5 0.11 2.97 3.13; Mo(s) -1.20 0.17 -0.41; N(s) 0.61 -1.52 0.04; Mo(s) 1.93 0.20 -0.20; Mo(s) -1.08 3.09 -0.26; Mo(s) -1.10 -2.87 -0.19; Mo(s) 1.86 2.94 -0.15"}}, "doubts": ["Some of these results are doubtful; see the notes after them."], "notes_on_the_results": {"doubts": ["Mo(NH)I2* had the program's warning on its electronic state: density in vacuum."]}, "run_times": ["a search for a fragment's poses with the learned potential PET-MAD (113 atoms): 806 s on 16 vCPUs (AMD EPYC).", "a search for a step's saddles with the learned potential PET-MAD (113 atoms): 2,893 s on 16 vCPUs (Intel Xeon).", "rev-vdW-DF2 search for a saddle and its ends in our DFT code, with the learned potential PET-MAD choosing the steps (113 atoms): 15,385 s on 16 vCPUs (Intel Xeon).", "rev-vdW-DF2 relaxation of a slab in our DFT code (108 atoms): 56 s on 16 vCPUs (AMD EPYC).", "rev-vdW-DF2 single point on a slab in our DFT code, with a search for lower electronic states, 3 runs (108 to 113 atoms): 31 to 1,487 s each on 16 vCPUs (AMD EPYC, Intel Xeon).", "r²SCAN+rVV10 single point on a slab in our DFT code, with a search for lower electronic states, 2 runs (108 to 113 atoms): 227 to 242 s each on 16 vCPUs (AMD EPYC).", "optB88-vdW single point on a slab in our DFT code, with a search for lower electronic states, 2 runs (108 to 113 atoms): 95 to 115 s each on 16 vCPUs (Intel Xeon).", "RPBE single point on a slab in our DFT code, with a search for lower electronic states, 2 runs (108 to 113 atoms): 95 to 122 s each on 16 vCPUs (AMD EPYC, Intel Xeon).", "rev-vdW-DF2 force constants of an adsorbate by finite differences in our DFT code (113 atoms): 1,560 s on 16 vCPUs (Intel Xeon)."]}